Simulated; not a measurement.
{"formula": "Nb10Ge6P", "space_group": "P-31m", "property": "relaxed structure and formation energy", "method": {"name": "r²SCAN", "program": "dft", "known_error": "On alloys and other crystals with few anions or none in our tests, it missed measured formation enthalpies by 0.05 eV per atom and volumes by 1.5% on average. Its competing phases and elements may have used any of our builds. Put on one zero, their energies agreed within 0.13 meV per atom in nine of ten, but about one magnetic run in fifty ended in another state."}, "notes": ["A learned potential took the relaxation's first steps, and DFT finished it. No distortion of lower symmetry was looked for, except any that an order of spins or orbitals brings, so the crystal may be unstable against one.", "The hull is built from a list of measured and predicted phases of these elements, in the same method. Most of those were relaxed by a learned potential and then loosely by DFT, which in a few left the potential's cell as it was.", "In our tests the cohesive energies of 22 transition metals missed by 0.4 eV per atom on average, and a compound carries its elements' errors in proportion.", "The states at the Fermi level are averaged over about 0.1 eV.", "A label such as Nb1 counts that element's sites, in the structure's order.", "The formation energy is relative to bcc Nb, diamond Ge and black P (measured enthalpies usually start from red P or else from white P, which lies higher).", "Our list of phases has no other structure of this formula, so none was compared."], "structure": {"cell": {"a": 7.782, "c": 5.347}, "sites": [["Nb", "2c", "1/3", "2/3", 0], ["Nb", "2d", "1/3", "2/3", 0.5], ["Nb", "6k", 0.256, 0, 0.2622], ["Ge", "6k", 0.3944, 0, 0.7494], ["P", "1a", 0, 0, 0]], "relaxed_in": "r²SCAN", "before_relaxation": {"source": "a guess, made by putting other elements into another crystal's structure, and relaxing or resizing it with learned potentials", "space_group": "P-31m", "cell": {"a": 7.77, "c": 5.4}, "sites": [["Nb", "2c", "1/3", "2/3", 0], ["Nb", "2d", "1/3", "2/3", 0.5], ["Nb", "6k", 0.256, 0, 0.2668], ["Ge", "6k", 0.394, 0, 0.7519], ["P", "1a", 0, 0, 0]]}}, "values": {"formation_energy_eV_per_atom": -0.628, "energy_above_hull_meV_per_atom": 0, "cohesive_energy_eV_per_atom": 5.98, "band_gap_eV": 0.0, "states_at_fermi_level_per_eV_per_atom": 0.51, "unenhanced_sommerfeld_coefficient_mJ_per_K2_per_mol_of_atoms": 1.19, "density_g_per_cm3": 8.27, "volume_Å3_per_atom": 16.5, "magnetic_order": "none", "dimensions_of_bonding": 3, "is_polar": false, "nearest_neighbours_Å": {"Nb–P": 2.44, "Nb–Nb": 2.67, "Nb–Ge": 2.7}, "neighbours": {"Nb1": "8 Nb (2 at 2.67 and 6 at 3.26 Å) and 6 Ge at 2.74 Å", "Nb2": "8 Nb (2 at 2.67 and 6 at 3.20 Å) and 6 Ge at 2.74 Å", "Nb3": "1 P at 2.44 Å, 5 Ge at 2.70 to 2.95 Å and 10 Nb at 3.20 to 3.45 Å", "Ge": "9 Nb at 2.70 to 2.95 Å and 2 Ge at 3.13 and 3.14 Å", "P": "6 Nb at 2.44 Å [PNb₆ octahedron]"}, "lowest_mixture_of_other_formulas": [{"formula": "Nb5Ge3", "space_group": "I4/mcm", "share_of_atoms": 0.807, "formation_energy_eV_per_atom": -0.555, "structure_is_from": "Alexandria"}, {"formula": "NbP", "space_group": "I4_1md", "share_of_atoms": 0.118, "formation_energy_eV_per_atom": -1.107, "structure_is_from": "the Materials Project"}, {"formula": "NbGe2", "space_group": "P6_222", "share_of_atoms": 0.076, "formation_energy_eV_per_atom": -0.329, "structure_is_from": "the Materials Project"}], "energy_above_that_mixture_meV_per_atom": -25}, "notes_on_the_results": {"notes": ["The relaxed crystal is itself among the listed phases, one built by analogy with a form of Nb₁₀Ge₆C.", "No lower state came from starting with parallel or opposed spins."]}, "run_times": {"relaxation_and_ground_state": ["The learned potential PET-MAD, first guess at the structure, which DFT may not use (17 atoms): 10 s on 4 vCPUs (AMD EPYC).", "r²SCAN single point, 3 runs (17 atoms): from 15 s (175 k-points, light settings) to 19 s (45 k-points, spin-polarised) on 4 vCPUs (AMD EPYC), summing to 51 s.", "r²SCAN single point, 9 runs: from 9 s (17 atoms, 324 k-points) to 30 s (34 atoms, 100 k-points, spin-polarised, light settings) on 16 vCPUs (AMD EPYC), summing to 2.5 min.", "r²SCAN relaxation (17 atoms, 175 k-points, 4 steps): 13 s on 16 vCPUs (AMD EPYC).", "r²SCAN single point with band energies (17 atoms, 200 k-points, bands at 95 k-points): 15 s on 16 vCPUs (AMD EPYC).", "Together these used 52 vCPU-minutes."]}}